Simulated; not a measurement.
{"formula": "Sc3HfZr2N6", "space_group": "C2/m", "property": "plasma frequency and Fermi velocity", "method": {"name": "r²SCAN", "program": "The DFT code and BoltzTraP2 26.3.1", "known_error": "In our tests on 28 metals, its plasma frequencies missed the measured ones by 13% in the median and were mostly too high, most of all in the magnets Fe and FeSn, at 1.7 and 2.6 times the measured."}, "notes": ["BoltzTraP2 interpolated the bands from 3312 irreducible k-points. The sums over the Fermi surface are at 300 K, without spin–orbit coupling. The plasma frequency is Drude's, unscreened. All electrons are taken to have one mean free path λ, which isn't calculated. Correlations that make electrons heavier are left out."], "values": {"plasma_frequency_eV": 6.22, "rms_fermi_velocity_1e5_m_per_s": 8.61, "resistivity_times_mean_free_path_1e-16_ohm_m2": 11.2, "lowest_plasma_frequency_eV": 6.19, "highest_plasma_frequency_eV": 6.25, "resistivity_times_mean_free_path_along_best_axis_1e-16_ohm_m2": 11.0, "resistivity_times_mean_free_path_along_worst_axis_1e-16_ohm_m2": 11.4}, "structure": {"cell": {"a": 5.551, "b": 9.612, "c": 5.549, "beta": 109.51}, "sites": [["Sc", "2a", 0, 0, 0], ["Sc", "4g", 0, 0.3333, 0], ["Hf", "2d", 0, 0.5, 0.5], ["Zr", "4h", 0, 0.1664, 0.5], ["N", "4i", 0.2535, 0, 0.7482], ["N", "8j", 0.2475, 0.3354, 0.7486]], "relaxed_in": "r²SCAN", "starting_structure": "a calculated one from the Alexandria database"}, "ground_state": {"method": "r²SCAN", "program": "dft", "energy_above_hull_meV_per_atom": 9, "magnetic_order": "none"}, "notes_on_the_results": {"notes": ["The plasma frequency is 6.25 eV at 3° from [101], 6.23 along b and 6.19 at 3° from [10−1], with a root mean square of 6.22. On their own k-mesh, these sums have 0.23 states per eV and atom at the Fermi level.", "The resistivity times λ is 11.0 × 10⁻¹⁶ Ω m² at 13° from the normal to the ab plane, 11.2 along b and 11.4 at 13° from a, with a harmonic mean of 11.2."]}, "run_times": {"this_property": ["r²SCAN single point with band energies, 8 runs (12 atoms, 288 k-points): from 11 s (bands at 165 k-points) to 33 s (bands at 1,656 k-points) on 16 vCPUs (AMD EPYC), summing to 2.9 min.", "BoltzTraP2, band interpolation and Boltzmann transport, 3 runs (12 atoms, 5 bands): from 10 s (165 irreducible k-points) to 13 s (1,233 irreducible k-points) on 4 vCPUs (AMD EPYC), summing to 36 s.", "BoltzTraP2, band interpolation and Boltzmann transport (12 atoms, 5 bands, 3,312 irreducible k-points): 29 s on 32 vCPUs (AMD EPYC).", "Together these used 63 vCPU-minutes."]}}